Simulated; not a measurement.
{"material": "amorphous Sr₀.₇Sc₀.₃O₁.₁₅ on 4H-SiC", "family": "amorphous insulators on GaN and silicon carbide", "design": {"channel": "4H-SiC", "host": "Sr", "guest": "Sc", "share": 0.3, "nitrogen": 0}, "what": "one cell of amorphous Sr₀.₇Sc₀.₃O₁.₁₅", "formula": "Sc14Sr33O54", "method": "Quenched from the melt with the learned potential PET-MAD, which also gave the vibrations, and relaxed with its cell in r²SCAN (our DFT code). The gap with vibrations is from one snapshot, so its difference from the gap at rest is noisy. A gap is at Γ. It passes over one filled level for every 20 anions, and up to as many empty ones that are spread over fewer than ten atoms. Our DFT code is version 0.2.0, and VASP is version 6.6.1, in our patched build r10. PET-MAD gives forces in two ways, as the gradient of its energy and by a quicker direct prediction, which needn't agree with it. This cell was quenched with the gradient, and the glasses in the method's own check against measurements with the direct forces. The optical permittivity is from r²SCAN in VASP.", "check_against_measurements": {"summary": "Barriers for holes were compared with 18 photoemission values from three groups, mostly of simple oxides on GaN. A change of insulator within one group's values was 0.63 eV off, against 1.03 eV for predicting no change, but among the metal oxides alone it was hardly better than predicting no change. Barriers for electrons failed the same check (1.6 eV off, no better than no change), and oxynitrides, the interface's own dipole and the other properties are unchecked.", "properties": {"barrier for holes": {"bar": "missed, with an error in a change of 0.63 eV, where 0.5 was allowed and predicting no change gives 1.03", "least_change_taken_as_resolved": "0.65 eV"}}, "failed": {"barrier for electrons": "an error in a change of 1.63 eV, against a bar of 0.50 and 1.60 for predicting no change"}}, "known_limit": "Against 12 measured cases on GaN and SiC, ten of this method's conduction edges were within about 0.8 eV, as often high as low. MgO's was about 3 eV too low, and that of an oxide of Al and Ti 1.5 eV too high. So a change in the barrier for electrons between insulators was no better than predicting none.", "caveats": ["By our own rule, a cell is partly crystallised if its cations' strongest Bragg peak is over half a perfect crystal's. Glassy ones have 0.15 to 0.4 of it, and some lie between.", "The hybrid's gaps of these glasses can miss those of real films by about 2 eV either way. Silica's is 9.9 eV against a measured 8.9 (Afanas'ev and Stesmans, 2000), and MgO's barriers on GaN are 2.3 eV for holes and 0.1 for electrons, against a measured 1.2 and 2.8 (Supardan and colleagues, 2019)."], "quench_ps": 13.8, "partly_crystallised": false, "density_g_cm3": 4.145, "optical_permittivity_zz": 3.409, "gap_ev": {"r2scan": 3.125, "hse06": 4.063, "dielectric_dependent_pbe0": 5.156, "dielectric_dependent_pbe0_with_vibrations": 4.863}, "cations": {"Sc": {"anions_around": 5.143, "median_bond_angstrom": 2.074}, "Sr": {"anions_around": 5.394, "median_bond_angstrom": 2.519}}, "largest_force_left_ev_angstrom": 0.031, "structure_from_learned_potential": {"lattice_angstrom": [[12.078, 0.0, 0.0], [0.0, 12.078, 0.0], [0.0, 0.0, 12.078]], "sites_fractional": [["O", 0.9589, 0.0547, 0.841], ["Sc", 0.4403, 0.9249, 0.4689], ["Sr", 0.9674, 0.452, 0.1477], ["Sr", 0.2559, 0.2496, 0.5444], ["Sc", 0.7465, 0.0583, 0.4267], ["O", 0.6654, 0.7483, 0.1906], ["O", 0.1287, 0.5818, 0.8346], ["Sc", 0.4551, 0.5005, 0.9428], ["O", 0.3666, 0.3318, 0.3141], ["O", 0.2532, 0.6201, 0.3294], ["Sr", 0.9792, 0.1976, 0.9878], ["O", 0.566, 0.5294, 0.0849], ["O", 0.1318, 0.9179, 0.968], ["O", 0.7824, 0.22, 0.9858], ["Sr", 0.2997, 0.576, 0.7013], ["Sr", 0.3631, 0.4794, 0.4419], ["O", 0.471, 0.5864, 0.5794], ["O", 0.0808, 0.3634, 0.9869], ["Sr", 0.7959, 0.7863, 0.3682], ["O", 0.4456, 0.8993, 0.6277], ["O", 0.4906, 0.9283, 0.0566], ["Sr", 0.4739, 0.1738, 0.3357], ["O", 0.5642, 0.2692, 0.1819], ["Sr", 0.0169, 0.739, 0.1668], ["O", 0.8777, 0.9494, 0.4755], ["O", 0.7384, 0.5861, 0.3594], ["Sr", 0.479, 0.7279, 0.1088], ["O", 0.2081, 0.4481, 0.5713], ["O", 0.6443, 0.2012, 0.4573], ["O", 0.5179, 0.5086, 0.3097], ["Sr", 0.5514, 0.7298, 0.7068], ["Sr", 0.0668, 0.3924, 0.7023], ["Sr", 0.5117, 0.1632, 0.0085], ["O", 0.9745, 0.5657, 0.6346], ["Sr", 0.672, 0.3877, 0.3661], ["O", 0.6761, 0.8733, 0.8264], ["O", 0.9443, 0.7898, 0.8041], ["Sr", 0.0046, 0.1009, 0.6263], ["O", 0.5966, 0.9752, 0.4295], ["Sr", 0.695, 0.401, 0.9904], ["Sr", 0.9644, 0.0091, 0.2425], ["O", 0.9086, 0.8874, 0.0649], ["O", 0.5503, 0.1186, 0.8119], ["O", 0.8482, 0.6207, 0.1024], ["Sr", 0.2178, 0.7418, 0.938], ["Sc", 0.2289, 0.0325, 0.3733], ["O", 0.1216, 0.583, 0.0879], ["Sr", 0.8045, 0.5716, 0.5482], ["Sr", 0.5385, 0.1213, 0.6121], ["Sc", 0.2759, 0.7844, 0.3166], ["O", 0.366, 0.0756, 0.4699], ["Sr", 0.5598, 0.6703, 0.4196], ["Sr", 0.2065, 0.2813, 0.2024], ["O", 0.1594, 0.7174, 0.618], ["Sc", 0.2644, 0.5885, 0.1596], ["O", 0.8402, 0.2114, 0.3871], ["O", 0.4414, 0.8168, 0.3268], ["Sr", 0.5939, 0.9279, 0.2269], ["Sr", 0.771, 0.2105, 0.1877], ["O", 0.2713, 0.8724, 0.464], ["O", 0.1076, 0.1342, 0.4219], ["O", 0.5501, 0.5714, 0.8306], ["O", 0.7191, 0.3999, 0.5759], ["Sr", 0.3639, 0.2581, 0.8113], ["Sc", 0.7931, 0.2566, 0.5486], ["O", 0.5167, 0.3453, 0.9265], ["O", 0.7798, 0.1132, 0.6329], ["Sc", 0.042, 0.6738, 0.729], ["O", 0.3136, 0.4299, 0.1093], ["Sr", 0.0873, 0.5553, 0.4486], ["Sc", 0.2694, 0.848, 0.6418], ["Sr", 0.5554, 0.4291, 0.6844], ["Sc", 0.4662, 0.4067, 0.1914], ["Sc", 0.9791, 0.9102, 0.9174], ["Sc", 0.7141, 0.5786, 0.1928], ["O", 0.1424, 0.9077, 0.2897], ["O", 0.3324, 0.0992, 0.941], ["O", 0.1473, 0.9539, 0.654], ["Sr", 0.7585, 0.7725, 0.9968], ["Sc", 0.9985, 0.2583, 0.3823], ["O", 0.9614, 0.2896, 0.5532], ["O", 0.1631, 0.216, 0.7162], ["Sr", 0.7442, 0.0921, 0.8347], ["O", 0.276, 0.7643, 0.1514], ["O", 0.4315, 0.2903, 0.6233], ["O", 0.3468, 0.6155, 0.0082], ["O", 0.9895, 0.1976, 0.1922], ["Sc", 0.1923, 0.4767, 0.9591], ["Sr", 0.182, 0.0521, 0.8231], ["O", 0.2986, 0.0993, 0.243], ["O", 0.7697, 0.414, 0.1855], ["O", 0.7632, 0.0195, 0.267], ["Sr", 0.7991, 0.8777, 0.6678], ["O", 0.0652, 0.394, 0.3203], ["O", 0.9784, 0.7147, 0.3627], ["Sr", 0.0595, 0.8513, 0.4821], ["Sr", 0.478, 0.9403, 0.8521], ["Sr", 0.2881, 0.9726, 0.0937], ["O", 0.7049, 0.7402, 0.563], ["O", 0.3149, 0.4441, 0.8523], ["O", 0.3315, 0.7887, 0.7858]]}, "structure_after_r2scan": {"lattice_angstrom": [[11.963, 0.083, 0.005], [0.083, 12.63, 0.117], [0.005, 0.117, 11.626]], "sites_fractional": [["O", 0.9654, 0.0557, 0.8512], ["Sc", 0.4462, 0.9282, 0.471], ["Sr", 0.9634, 0.4608, 0.1372], ["Sr", 0.2464, 0.2529, 0.5388], ["Sc", 0.7446, 0.0615, 0.4162], ["O", 0.6699, 0.7343, 0.1938], ["O", 0.1229, 0.5971, 0.8373], ["Sc", 0.4568, 0.5019, 0.9458], ["O", 0.3667, 0.3265, 0.3194], ["O", 0.2675, 0.6227, 0.3407], ["Sr", 0.003, 0.2121, 0.9775], ["O", 0.561, 0.5207, 0.0904], ["O", 0.1378, 0.9106, 0.9663], ["O", 0.8098, 0.2541, 0.9661], ["Sr", 0.2858, 0.5848, 0.6888], ["Sr", 0.3639, 0.4708, 0.4461], ["O", 0.4724, 0.5732, 0.5844], ["O", 0.0925, 0.3763, 0.9818], ["Sr", 0.8041, 0.7615, 0.3656], ["O", 0.4505, 0.9055, 0.6354], ["O", 0.4797, 0.922, 0.0584], ["Sr", 0.4773, 0.1696, 0.3345], ["O", 0.5634, 0.2695, 0.1781], ["Sr", 0.0575, 0.767, 0.1668], ["O", 0.8715, 0.9448, 0.4527], ["O", 0.7449, 0.5748, 0.3704], ["Sr", 0.4812, 0.7312, 0.1063], ["O", 0.1985, 0.4476, 0.5704], ["O", 0.6427, 0.2007, 0.4651], ["O", 0.5235, 0.498, 0.3161], ["Sr", 0.5448, 0.7124, 0.716], ["Sr", 0.0496, 0.3943, 0.6956], ["Sr", 0.4998, 0.1744, 0.0028], ["O", 0.9653, 0.5709, 0.6302], ["Sr", 0.6756, 0.3846, 0.3772], ["O", 0.6655, 0.8366, 0.8266], ["O", 0.9359, 0.797, 0.801], ["Sr", 0.0072, 0.1022, 0.6238], ["O", 0.5952, 0.9854, 0.4229], ["Sr", 0.703, 0.4237, 0.9729], ["Sr", 0.9555, 0.0131, 0.2419], ["O", 0.912, 0.8768, 0.0669], ["O", 0.5677, 0.1012, 0.8258], ["O", 0.8127, 0.5819, 0.0604], ["Sr", 0.2254, 0.7429, 0.933], ["Sc", 0.23, 0.0342, 0.379], ["O", 0.1234, 0.5894, 0.0966], ["Sr", 0.7786, 0.5615, 0.5781], ["Sr", 0.528, 0.1246, 0.6209], ["Sc", 0.2859, 0.7824, 0.3247], ["O", 0.3666, 0.0733, 0.4776], ["Sr", 0.5578, 0.6609, 0.4178], ["Sr", 0.2123, 0.2809, 0.191], ["O", 0.1515, 0.7308, 0.6233], ["Sc", 0.2709, 0.5898, 0.166], ["O", 0.8399, 0.2037, 0.3822], ["O", 0.4495, 0.8151, 0.3293], ["Sr", 0.605, 0.9197, 0.22], ["Sr", 0.7721, 0.2234, 0.1733], ["O", 0.2775, 0.8739, 0.4677], ["O", 0.1074, 0.1349, 0.4247], ["O", 0.5745, 0.5569, 0.8388], ["O", 0.7188, 0.3824, 0.5993], ["Sr", 0.3225, 0.2823, 0.8239], ["Sc", 0.7922, 0.2475, 0.5506], ["O", 0.5089, 0.3491, 0.9177], ["O", 0.791, 0.1057, 0.6324], ["Sc", 0.0298, 0.6789, 0.7271], ["O", 0.3166, 0.4383, 0.1095], ["Sr", 0.0768, 0.551, 0.4363], ["Sc", 0.2722, 0.8512, 0.6448], ["Sr", 0.5429, 0.4132, 0.6999], ["Sc", 0.469, 0.402, 0.1934], ["Sc", 0.9815, 0.9105, 0.916], ["Sc", 0.7029, 0.5642, 0.1914], ["O", 0.1479, 0.9138, 0.2874], ["O", 0.3056, 0.1324, 0.9651], ["O", 0.1548, 0.9594, 0.6578], ["Sr", 0.7735, 0.7526, 0.9825], ["Sc", 0.9978, 0.2543, 0.3704], ["O", 0.9598, 0.2862, 0.5494], ["O", 0.1469, 0.2206, 0.726], ["Sr", 0.7629, 0.1157, 0.8389], ["O", 0.2745, 0.7619, 0.1551], ["O", 0.4152, 0.281, 0.6381], ["O", 0.3519, 0.6192, 0.0109], ["O", 0.9962, 0.1959, 0.1885], ["Sc", 0.1921, 0.4945, 0.9601], ["Sr", 0.1842, 0.0553, 0.8278], ["O", 0.3011, 0.1011, 0.247], ["O", 0.7694, 0.4115, 0.1959], ["O", 0.7522, 0.0405, 0.2461], ["Sr", 0.7762, 0.8798, 0.6599], ["O", 0.0653, 0.389, 0.3133], ["O", 0.9965, 0.7197, 0.3541], ["Sr", 0.0584, 0.8537, 0.4808], ["Sr", 0.4962, 0.9302, 0.8505], ["Sr", 0.2861, 0.9755, 0.1008], ["O", 0.6979, 0.737, 0.5579], ["O", 0.3153, 0.4654, 0.8463], ["O", 0.345, 0.7718, 0.779]]}, "run_times": ["r²SCAN and HSE06 on the channel's crystal in our DFT code (8 atoms): 8 s on 16 vCPUs (Intel Xeon).", "melt and quench of the insulator on the channel with PET-MAD, 10 runs (279 atoms): 1,372 to 1,769 s each on 16 vCPUs (AMD EPYC).", "r²SCAN relaxation of the stack in our DFT code, 10 runs (375 atoms): 233 to 799 s each on 16 vCPUs (Intel Xeon).", "melt, quench and vibrations of the glass with PET-MAD, on its energy's gradient, 6 runs (101 atoms): 3,146 to 3,506 s each on 4 vCPUs (AMD EPYC).", "r²SCAN relaxation of the glass in our DFT code, 6 runs (101 atoms): 205 to 567 s each on 16 vCPUs (AMD EPYC, Intel Xeon).", "levels of the glass in our DFT code, once with HSE06 and twice with dielectric-dependent PBE0, 6 runs (101 atoms): 300 to 724 s each on 16 vCPUs (AMD EPYC, Intel Xeon)."]}